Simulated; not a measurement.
{"formula": "SiAs", "space_group": "C2/m", "property": "phonon spectrum", "method": {"name": "harmonic phonons by finite displacements in r²SCAN+rVV10", "program": "The DFT code for the forces and phonopy 4.13 for the interpolation, with our own scripts for the force constants and sums", "known_error": "In our tests of r²SCAN on insulators without moments, the highest optical frequency at Γ, without any longitudinal shift, was typically 1.3% from the measured one (91 crystals) and the entropy at 298 K 1.2% (62), with nine in ten within about 6 and 4%, but one soft polar mode was 30% too low."}, "notes": ["The force constants are from frozen waves at 14 distinct wavevectors, on a superlattice that is at least 14 Å across.", "The LO–TO splitting is from Born charges and ε∞ found by perturbation theory with r²SCAN.", "The sums over the modes are given whether or not the crystal survives to each temperature, and leave out anharmonicity and thermal expansion.", "An instability between the calculated wavevectors could be missed, as could a weak one to a uniform strain.", "The Debye temperature is that of a Debye spectrum with the same mean frequency, and can lie far from the usual one, which rests on the sound waves.", "The dispersion's lines are in the reciprocal axes of the conventional cell, and run from Γ up to the wave that doubles the primitive cell. A point with * is interpolated, which is least sure for the lowest branches, and can make a real mode imaginary. At ζ = 0 the longitudinal modes have their shift for that direction.", "Wavevectors q are in the reciprocal axes of the conventional cell.", "The remaining notes are on the crystal's structure and ground state.", "The gap in r²SCAN+rVV10 is typically 20 to 30% too narrow, by our tests."], "structure": {"cell": {"a": 16.235, "b": 3.67, "c": 9.63, "beta": 107.04}, "sites": [["Si", "4i", 0.0665, 0, 0.0901], ["Si", "4i", 0.2629, 0, 0.7063], ["Si", "4i", 0.368, 0, 0.5853], ["As", "4i", 0.0383, 0, 0.322], ["As", "4i", 0.3342, 0, 0.3282], ["As", "4i", 0.3496, 0, 0.9524]], "relaxed_in": "r²SCAN+rVV10", "starting_structure": "a calculated one from the Open Quantum Materials Database"}, "values": {"has_imaginary_modes": false, "highest_frequency_cm-1": 520, "optical_frequencies_at_gamma_cm-1": [68, 75, 76, 93, 98, 100, 113, 115, 120, 132, 155, 166, 169, 187, 192, 272, 294, 317, 348, 353, 360, 366, 370, 372, 390, 392, 403, 414, 422, 428, 485, 508, 520], "frequencies_at_zone_boundary_cm-1": {"q = (0, 0, 1/2)": [17, 38, 42, 60, 72, 79, 100, 105, 107, 110, 111, 120, 127, 154, 154, 175, 181, 196, 276, 297, 315, 348, 355, 358, 362, 372, 374, 391, 397, 411, 414, 420, 431, 485, 510, 514], "q = (1, 0, 0)": [24, 42, 49, 65, 73, 86, 98, 100, 108, 108, 110, 119, 126, 149, 153, 175, 183, 195, 276, 294, 315, 348, 354, 359, 362, 371, 374, 390, 397, 408, 414, 417, 429, 486, 509, 512], "q = (1, 0, 1/2)": [25, 32, 39, 77, 80, 83, 98, 98, 101, 114, 114, 118, 133, 143, 162, 175, 184, 190, 273, 295, 318, 347, 353, 360, 365, 370, 372, 390, 392, 403, 412, 422, 425, 485, 503, 520], "q = (1/2, 1/2, 0)": [86, 88, 97, 99, 104, 113, 118, 123, 131, 141, 142, 150, 160, 160, 170, 190, 198, 205, 257, 296, 298, 356, 357, 357, 363, 370, 371, 378, 391, 394, 400, 403, 413, 484, 504, 504], "q = (1/2, 1/2, 1/2)": [87, 93, 96, 104, 110, 114, 114, 125, 132, 138, 142, 150, 156, 158, 171, 190, 196, 204, 257, 297, 297, 356, 357, 358, 363, 370, 371, 378, 390, 394, 401, 401, 410, 484, 502, 504]}, "dispersion_cm-1": {"(ζ, 0, 0)": {"ζ = 0": [0, 0, 0, 68, 75, 76, 93, 99, 100, 113, 115, 120, 132, 155, 166, 169, 187, 192, 275, 294, 318, 348, 353, 360, 366, 370, 373, 390, 395, 403, 414, 422, 428, 485, 508, 520], "ζ = 1/2": [19, 31, 41, 56, 72, 86, 96, 99, 103, 113, 113, 119, 130, 152, 158, 173, 185, 194, 275, 294, 316, 348, 354, 360, 363, 371, 373, 390, 397, 405, 413, 421, 428, 485, 508, 517], "ζ = 1": [24, 42, 49, 65, 73, 86, 98, 100, 108, 108, 110, 119, 126, 149, 153, 175, 183, 195, 276, 294, 315, 348, 354, 359, 362, 371, 374, 390, 397, 408, 414, 417, 429, 486, 509, 512]}, "(0, ζ, 0)": {"ζ = 0": [0, 0, 0, 68, 75, 76, 93, 99, 100, 113, 115, 120, 132, 155, 166, 169, 187, 192, 272, 294, 317, 348, 353, 362, 366, 373, 382, 390, 392, 403, 414, 422, 428, 485, 508, 520], "ζ = 1/2": [87, 93, 95, 98, 103, 107, 122, 124, 132, 139, 143, 149, 159, 161, 170, 190, 197, 205, 257, 296, 298, 356, 357, 357, 363, 370, 371, 380, 384, 400, 401, 406, 408, 484, 504, 504], "ζ = 1": [24, 42, 49, 65, 73, 86, 98, 100, 108, 108, 110, 119, 126, 149, 153, 175, 183, 195, 276, 294, 315, 348, 354, 359, 362, 371, 374, 390, 397, 408, 414, 417, 429, 486, 509, 512]}, "(0, 0, ζ)": {"ζ = 0": [0, 0, 0, 68, 75, 76, 93, 99, 100, 113, 115, 120, 132, 155, 166, 169, 187, 192, 277, 294, 318, 348, 353, 360, 366, 370, 373, 390, 395, 404, 414, 422, 429, 485, 508, 520], "ζ = 1/4*": [13, 24, 45, 52, 70, 84, 96, 100, 102, 112, 117, 120, 130, 154, 159, 173, 184, 194, 276, 295, 316, 348, 354, 360, 363, 371, 373, 390, 396, 407, 413, 422, 430, 485, 509, 518], "ζ = 1/2": [17, 38, 42, 60, 72, 79, 100, 105, 107, 110, 111, 120, 127, 154, 154, 175, 181, 196, 276, 297, 315, 348, 355, 358, 362, 372, 374, 391, 397, 411, 414, 420, 431, 485, 510, 514]}}, "density_of_states": {"bin_width_cm-1": 40, "percent_of_modes": [1, 5, 16, 15, 12, 1, 3, 6, 7, 19, 7, 0, 8, 0]}, "mean_frequency_cm-1": 255, "mean_frequency_by_element_cm-1": {"Si": 342, "As": 168}, "debye_temperature_of_the_mean_frequency_K": 490, "widest_gap_cm-1": 51, "branch_groups": [{"branches": 18, "range_cm-1": [0, 205], "kinetic_energy_percent": {"As": 82, "Si": 18}}, {"branches": 1, "range_cm-1": [255, 278], "kinetic_energy_percent": {"Si": 71, "As": 29}}, {"branches": 2, "range_cm-1": [287, 319], "kinetic_energy_percent": {"Si": 65, "As": 35}}, {"branches": 12, "range_cm-1": [347, 431], "kinetic_energy_percent": {"Si": 83, "As": 17}}, {"branches": 1, "range_cm-1": [482, 486], "kinetic_energy_percent": {"Si": 98}}, {"branches": 2, "range_cm-1": [500, 520], "kinetic_energy_percent": {"Si": 96}}], "zero_point_energy_meV_per_atom": 47.5, "vibrational_free_energy_meV_per_atom": {"50 K": 47, "100 K": 44, "200 K": 30, "298 K": 7, "600 K": -103, "1000 K": -306}, "vibrational_entropy_J_per_K_mol_atoms": {"50 K": 2.6, "100 K": 8.1, "200 K": 18.4, "298 K": 26.4, "600 K": 42.5, "1000 K": 54.9}, "isochoric_heat_capacity_J_per_K_mol_atoms": {"50 K": 5.1, "100 K": 11.2, "200 K": 18.5, "298 K": 21.5, "600 K": 24.0, "1000 K": 24.6}, "isochoric_specific_heat_at_298_K_J_per_g_K": 0.417, "mean_on_site_force_constant_N_per_m": {"Si": 218, "As": 166}, "rms_displacement_along_one_axis_at_298_K_Å": {"Si": 0.098, "As": 0.1}, "rms_displacement_along_one_axis_at_0_K_Å": {"Si": 0.049, "As": 0.043}, "rms_displacement_by_axis_at_298_K_Å": {"Si": {"a": 0.112, "b": 0.086, "c": 0.104}, "As": {"a": 0.112, "b": 0.089, "c": 0.104}}}, "ground_state": {"method": "r²SCAN+rVV10", "program": "dft", "energy_above_hull_meV_per_atom": 0, "magnetic_order": "none"}, "notes_on_the_results": {"notes": ["The optical frequencies at Γ are without the shift of the longitudinal modes, which takes none above the highest.", "The zone's boundary is listed only where a wave doubles the cell. The softest mode there has 79% of its kinetic energy on As and 21% on Si."]}, "run_times": {"this_property": ["r²SCAN+rVV10 single point, 213 runs: from 10 s (12 atoms, 160 k-points) to 72 s (48 atoms, 40 k-points) on 16 vCPUs (AMD EPYC), summing to 2.5 h.", "r²SCAN DFPT permittivity and Born charges with their ground state (12 atoms, 96 k-points, further k-points of its own for the field's response): 2.9 min on 4 vCPUs (Intel Xeon Platinum 8559C).", "phonopy, phonon spectrum and thermal properties from given force constants (12 atoms): 5 s on 4 vCPUs (AMD EPYC).", "phonopy, phonon density of states from given force constants (12 atoms): 3 s on 4 vCPUs (AMD EPYC).", "phonopy, phonon dispersion from given force constants (12 atoms): 2 s on 4 vCPUs (AMD EPYC).", "Together these used 40 vCPU-hours."]}}